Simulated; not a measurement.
{"formula": "MgNiSn", "space_group": "Pnma", "property": "Mössbauer parameters", "of": {"nucleus": "119Sn"}, "method": {"name": "r²SCAN", "program": "dft", "known_error": "In our tests its isomer shifts missed 27 measured ones by 0.12 mm/s on average, and its splittings were typically a quarter off, and too large for tin(II)."}, "notes": ["The parameters are for atoms at rest. Velocities are for the γ ray of 23.87 keV. The splitting has the sign of eQVzz, for the excited level's tabulated quadrupole moment Q of −132 mb (Stone, IAEA, INDC(NDS)-0833, 2021).", "The isomer shift is against CaSnO₃ or SnO₂, from the density at the nucleus by a straight line that is fitted to the measured shifts of 27 sites. How well it ranks similar crystals hasn't been tested.", "Spin–orbit coupling is left out, which can move the gradients at and beside Sn. In our tests it moved some heavy elements' by next to nothing, and Bi's in Bi₂Se₃ by over half."], "structure": {"cell": {"a": 8.437, "b": 4.282, "c": 6.132}, "sites": [["Mg", "4c", 0.1109, 0.25, 0.2125], ["Ni", "4c", 0.3877, 0.25, 0.982], ["Sn", "4c", 0.1487, 0.25, 0.7212]], "relaxed_in": "r²SCAN", "starting_structure": "a calculated one from the Alexandria database"}, "values": {"sites": {"Sn": {"isomer_shift_mm_per_s": 1.75, "quadrupole_splitting_mm_per_s": -1.45, "Vzz_1e21_V_per_m2": 16.4, "asymmetry": 0.66, "Vzz_axis": "at 81° to its shortest bond (to Ni)"}}}, "ground_state": {"method": "r²SCAN", "program": "dft", "energy_above_hull_meV_per_atom": 0, "magnetic_order": "none"}, "notes_on_the_results": {"notes": ["By Löwdin's projections, Sn's valence shell holds 1.63 s and 3.56 p electrons, of which the p orbital along the axis of Vzz holds 1.11 electrons, and the two across it 1.22 each on average. These counts move charge from anions to cations, so they compare only between sites with like neighbours, and to about 0.03 electron. In our tests an imbalance of under 0.2 electron followed the gradient poorly. In a few test crystals an s electron was worth about +3.6 mm/s of shift, and a p electron −0.4."]}, "run_times": {"this_property": ["r²SCAN single point with electric field gradients (12 atoms, 864 k-points): 21 s on 16 vCPUs (AMD EPYC).", "r²SCAN single point with electric field gradients (12 atoms, 384 k-points): 31 s on 4 vCPUs (AMD EPYC).", "r²SCAN single point (12 atoms, 384 k-points): 35 s on 4 vCPUs (AMD EPYC).", "Together these used 10 vCPU-minutes."]}}